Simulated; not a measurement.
{"formula": "AgGaGeSe4", "space_group": "I-4", "property": "band gap", "method": {"name": "HSE06, without phonons or spin–orbit coupling, but for the values that name the coupling", "program": "dft", "known_error": "In our tests on 80 compounds of Cu or Ag, HSE06 missed the measured gap by 0.35 eV on average, and was usually too narrow."}, "caution": "The crystal's structure or ground state is in some doubt; see the notes after the results.", "structure": {"cell": {"a": 5.887, "c": 10.25}, "sites": [["Ag", "2a", 0, 0, 0], ["Ga", "2b", 0, 0, 0.5], ["Ge", "2c", 0, 0.5, 0.25], ["Se", "8g", 0.2343, 0.2349, 0.3615]], "relaxed_in": "r²SCAN+rVV10", "starting_structure": "a calculated one from the Alexandria database"}, "values": {"band_gap_eV": 2.29, "gap_type": "direct", "valence_top_at": "Γ", "conduction_bottom_at": "Γ", "least_direct_gap_eV": 2.29, "band_gap_with_spin_orbit_eV": 2.24}, "measured": ["Measured on AgGaGeSe4 (tetragonal): band gap 2.27 eV.", "Measured on Ag0.5Ga0.5Ge0.5Se2 (alloy, I-42d): band gap 1.85 eV (optical absorption).", "Measured on Ag0.5Ga0.5Ge0.5Se2 (alloy, I-42d): band gap 1.86 eV."], "ground_state": {"method": "r²SCAN+rVV10", "program": "dft", "energy_above_hull_meV_per_atom": 8, "band_gap_eV": 1.65, "magnetic_order": "none"}, "notes_on_the_results": {"notes": ["The gap with spin–orbit coupling is HSE06's, less the 0.05 eV that the coupling takes from the gap in r²SCAN on this structure.", "In r²SCAN the coupling makes the gap direct.", "The remaining notes are on the crystal's structure and ground state.", "The crystal lies 8 meV per atom above another structure of this formula, one from our own calculations in space group I-4 too but with its atoms arranged differently."]}, "run_times": {"this_property": ["HSE06 single point with band energies (7 atoms, 4×4×4 k-mesh, bands at 2 k-points): 32 s on 16 vCPUs (AMD EPYC).", "r²SCAN single point, 2 runs (7 atoms): 9 s (4×4×4 k-mesh) and 16 s (245 k-points) on 4 vCPUs (AMD EPYC).", "r²SCAN single point with band energies, 3 runs (7 atoms, 4×4×4 k-mesh): from 10 s (bands at 13 k-points) to 15 s (bands at 63 k-points) on 4 vCPUs (AMD EPYC), summing to 35 s.", "r²SCAN+SOC single point with band energies (7 atoms, 4×4×4 k-mesh, with a search for the band edges over many further k-points): 25 s on 16 vCPUs (AMD EPYC).", "Together these used 19 vCPU-minutes.", "Of these, the runs added for a study of the band edges with spin–orbit coupling (methods run: r²SCAN, r²SCAN+SOC) used 11 vCPU-minutes.", "A calculation may also rest on runs that weren't added for it."]}}